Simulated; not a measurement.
{"formula": "MoRuP", "space_group": "Pnma", "property": "a calculation that gave no result", "of": {"calculation": "magnetocrystalline anisotropy", "settings": {"functional": "r2SCAN", "self-consistent": false}}, "method": {"name": "magnetocrystalline anisotropy, for the crystal as relaxed in r²SCAN", "program": "dft"}, "notes": ["The remaining notes are on the crystal's structure and ground state.", "The measured crystal that matches it was made under high pressure, and may be only metastable at normal pressure.", "r²SCAN can give a metal moments that are too large, or that the real one lacks, and can choose the wrong order."], "caution": "The crystal's structure or ground state is in some doubt; see the notes after the results.", "structure": {"cell": {"a": 6.106, "b": 3.817, "c": 6.945}, "sites": [["Mo", "4c", 0.0265, 0.25, 0.1676], ["Ru", "4c", 0.1419, 0.25, 0.5673], ["P", "4c", 0.2606, 0.25, 0.8816]], "relaxed_in": "r²SCAN", "starting_structure": "a measured one from the Crystallography Open Database"}, "ground_state": {"method": "r²SCAN", "program": "dft", "energy_above_hull_meV_per_atom": 0, "magnetic_order": "antiferromagnetic"}, "notes_on_the_results": {"notes": ["The anisotropy is not settled, since the spins' response to spin–orbit coupling could not be solved.", "The remaining notes are on the crystal's structure and ground state.", "Learned potentials relaxed some other structures of this formula and put them higher, and DFT didn't calculate them, so one may still be lower."]}, "run_times": {"this_calculation": ["r²SCAN single point with force-theorem magnetic anisotropy, stopped by an error (12 atoms, 250 k-points, spin-polarised): 27 s on 16 vCPUs (AMD EPYC)."]}}